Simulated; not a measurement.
{"formula": "ZnSe", "space_group": "F-43m", "property": "a dopant's or impurity's charge states, levels and formation energy", "of": {"defect": "interstitial Pd"}, "series": ["Guests between the atoms in ZnSe (F-43m)", "Pd between the atoms in different crystals"], "results": {"r²SCAN": {"method": {"name": "r²SCAN supercell at one k-point, searched from several starting structures in PBEsol, corrected for its size, and set against HSE06's band edges, with the energies of the states that are stable or nearly so from a larger supercell of 128 atoms", "program": "VASP 6.6.1 for the supercells and the alignment of the band edges, and our DFT code for the host's permittivities, gap in HSE06 and competing phases, with our own scripts for the search, the relaxations and the size correction", "known_error": "As it's run here, against 10 measured levels of interstitials (all in Si or Ge), this method was 0.08 eV off on average, or 7% of the gap (18% at worst), where guessing mid-gap is 27% off. Any that it didn't find in the gap (2) count as at its edge. That passed our mark. As it's run here, against 33 measured levels of 4d and 5d metals on a site (21 in Si or Ge), this method was 0.18 eV off on average, or 14% of the gap (35% at worst), and mostly too high, where guessing mid-gap is 26% off. Any that it didn't find in the gap (5) count as at its edge. That passed our mark. The tests of the method as it's run here weren't blind: the calculation, and our rules for which values count, were refined after results on those cases had been seen, though nothing was fitted to them. Formation energies were checked only for 8 interstitial 3d metals in Si, and were 0.43 eV (16%) from measured ones on average, and mostly too low.", "formation_energies": "They are VASP's, all lowered by 0.05 eV, which is our DFT code's difference from it on single points at a charge of 0, each with its own elements. That is because VASP's PAW files here are lighter."}, "values": {"host_band_gap_in_HSE06_eV": 2.42, "stable_charges": [2, 1, 0], "further_charges_may_be_stable": true, "transition_levels": [{"charges": "+2/+1", "above_valence_band_eV": 0.0, "below_conduction_band_eV": 2.42}, {"charges": "+1/0", "above_valence_band_eV": 0.8, "below_conduction_band_eV": 1.62}], "formation_energy_with_fermi_level_at_valence_band_top_eV": {"+2": 0.95, "+1": 0.96, "0": 1.76}, "formation_energy_with_fermi_level_in_mid_gap_eV": 1.76, "growth_for_these_energies": {"favours_the_defect": "most", "chemical_potentials_from_elements_at_0_K_eV": {"Pd": -0.17}, "in_equilibrium_with": ["solid PdSe from the Materials Project", "solid Pd₂Zn from the Materials Project"]}, "unpaired_electrons": {"+2": 0, "+1": 1, "0": 0}, "capture_of_a_carrier": {"charge_before": 1, "captures": "electron", "zero_phonon_line_eV": 1.62, "relaxation_energy_eV": 0.45, "mean_phonon_energy_meV": null, "huang_rhys_factor": null, "classical_barrier_to_nonradiative_capture_eV": null, "emission_peak_if_radiative_eV": 1.17, "emission_width_at_300_K_eV": null}}, "bader_charges": {"method": "Bader's partition of r²SCAN's density in our DFT code, on VASP's structures and spins, in units of e. They are usually much smaller than formal charges.", "by_the_cell's_charge": {"+2": {"guest": 0.14, "nearest_neighbours": [{"element": "Zn", "count": 4, "mean_charge": 0.84, "in_the_perfect_crystal": 0.84}, {"element": "Se", "count": 6, "mean_charge": -0.73, "in_the_perfect_crystal": -0.84}]}, "+1": {"guest": 0.1, "nearest_neighbours": [{"element": "Zn", "count": 4, "mean_charge": 0.83, "in_the_perfect_crystal": 0.84}, {"element": "Se", "count": 6, "mean_charge": -0.78, "in_the_perfect_crystal": -0.84}]}, "0": {"guest": -0.2, "nearest_neighbours": [{"element": "Zn", "count": 3, "mean_charge": 0.82, "in_the_perfect_crystal": 0.84}, {"element": "Se", "count": 3, "mean_charge": -0.79, "in_the_perfect_crystal": -0.84}]}}}, "second_code": {"method": "Our DFT code repeated the stable states in r²SCAN as single points on VASP's structures and spins, with its own PAW files and its own energies of the elements. It then searched each for a lower electronic state, with the spin free and the atoms held. The structures, the band edges, any change in a larger supercell and any hydrogen-like estimate are taken from the first calculation, so those aren't checked.", "levels_above_valence_band": {"(+2/+1)": {"VASP_eV": 0.0, "dft_eV": 0.0, "difference_as_percent_of_the_gap": -0.2}, "(+1/0)": {"VASP_eV": 0.8, "dft_eV": 0.81, "difference_as_percent_of_the_gap": 0.4}}, "formation_energy_from_the_elements_in_mid_gap": {"VASP_eV": 1.63, "dft_eV": 1.58, "difference_as_percent": -3.1}, "search_by_charge": {"+2": "It found no state more than 0.05 eV lower.", "+1": "It found no state more than 0.05 eV lower.", "0": "It found no state more than 0.05 eV lower."}}, "g0w0": {"method": "Our DFT code ran G₀W₀ from r²SCAN, without spin–orbit coupling, on the host's own cell, with a k-mesh of 4×4×4, and on the defect's closed shells, with the supercell's 54 sites and one k-point. A closed shell's quasiparticle gives the level with the atoms held, and our own code corrects that for the cell's size, taking its charge as a point. VASP's energy of the relaxation that follows is added where an electron leaves, and subtracted where one arrives. A level that takes several electrons at once is the mean of its steps. These levels weren't converged in the cell's size or checked against measurements, and a d or f level can depend strongly on the functional from which G₀W₀ starts.", "host's_gap_eV": 2.77, "levels": {"(+2/+1)": {"r²SCAN's_level_as_percent_of_HSE06's_gap": 0, "G₀W₀'s_level_above_its_valence_band_eV": 0.1, "as_percent_of_its_gap": 3, "steps": [{"from_charge": 2, "to_charge": 1, "G₀W₀'s_level_with_the_atoms_held_eV": 0.33, "r²SCAN's_relaxation_energy_eV": 0.21, "change_in_a_larger_supercell_eV": -0.02}]}, "(+1/0)": {"r²SCAN's_level_as_percent_of_HSE06's_gap": 33, "G₀W₀'s_level_above_its_valence_band_eV": 0.92, "as_percent_of_its_gap": 33, "steps": [{"from_charge": 0, "to_charge": 1, "G₀W₀'s_level_with_the_atoms_held_eV": 0.52, "r²SCAN's_relaxation_energy_eV": 0.39}]}}}}, "HSE06": {"method": {"name": "HSE06 supercell at one k-point, with the atoms relaxed from where r²SCAN left them after a search in PBEsol, and corrected for its size, with r²SCAN's changes of energy in a larger supercell of 128 atoms", "program": "Our DFT code, after the semilocal runs in VASP 6.6.1, with our own scripts for the search, the relaxations and the size correction", "known_error": "As it's run here, against 9 measured levels of interstitials (all in Si or Ge), this method was 0.13 eV off on average, or 12% of the gap (28% at worst), where guessing mid-gap is 26% off. Any that it didn't find in the gap (2) count as at its edge. That missed our pass mark, since it lacked over a fifth of the levels. It gave no value for 1 more. As it's run here, against 33 measured levels of 4d and 5d metals on a site (21 in Si or Ge), this method was 0.12 eV off on average, or 10% of the gap (32% at worst), and mostly too high, where guessing mid-gap is 26% off. Any that it didn't find in the gap (6) count as at its edge. That passed our mark. The tests of the method as it's run here weren't blind: the calculation, and our rules for which values count, were refined after results on those cases had been seen, though nothing was fitted to them."}, "values": {"host_band_gap_eV": 2.42, "stable_charges": [1, 0], "further_charges_may_be_stable": true, "transition_levels": [{"charges": "+1/0", "above_valence_band_eV": 0.83, "below_conduction_band_eV": 1.59}], "capture_of_a_carrier": {"charge_before": 1, "captures": "electron", "zero_phonon_line_eV": 1.59, "relaxation_energy_eV": 0.49, "mean_phonon_energy_meV": null, "huang_rhys_factor": null, "classical_barrier_to_nonradiative_capture_eV": null, "emission_peak_if_radiative_eV": 1.1, "emission_width_at_300_K_eV": null}}}, "DD-RSH-CAM": {"method": {"name": "DD-RSH-CAM supercell at one k-point, with the atoms relaxed from where r²SCAN left them after a search in PBEsol, and corrected for its size, with r²SCAN's changes of energy in a larger supercell of 128 atoms", "program": "Our DFT code, after the semilocal runs in VASP 6.6.1, with our own scripts for the search, the relaxations and the size correction", "known_error": "As it's run here, against 9 measured levels of interstitials (all in Si or Ge), this method was 0.23 eV off on average, or 20% of the gap (54% at worst), and mostly too high, where guessing mid-gap is 26% off. Any that it didn't find in the gap (2) count as at its edge. That missed our pass mark, since it lacked over a fifth of the levels. It gave no value for 1 more. As it's run here, against 31 measured levels of 4d and 5d metals on a site (21 in Si or Ge), this method was 0.17 eV off on average, or 13% of the gap (32% at worst), and mostly too high, where guessing mid-gap is 25% off. Any that it didn't find in the gap (6) count as at its edge. That passed our mark. It gave no value for 2 more. The tests of the method as it's run here weren't blind: the calculation, and our rules for which values count, were refined after results on those cases had been seen, though nothing was fitted to them."}, "values": {"host_band_gap_eV": 3.08, "stable_charges": [1, 0], "further_charges_may_be_stable": true, "transition_levels": [{"charges": "+1/0", "above_valence_band_eV": 1.3, "below_conduction_band_eV": 1.78}], "capture_of_a_carrier": {"charge_before": 1, "captures": "electron", "zero_phonon_line_eV": 1.78, "relaxation_energy_eV": 0.45, "mean_phonon_energy_meV": null, "huang_rhys_factor": null, "classical_barrier_to_nonradiative_capture_eV": null, "emission_peak_if_radiative_eV": 1.33, "emission_width_at_300_K_eV": null}}}}, "agreement": "The functionals r²SCAN, HSE06 and DD-RSH-CAM agree that this defect can turn positive (a donor level), but not on its charges: in r²SCAN it is stable at a charge of +2, +1 and 0; in HSE06 and DD-RSH-CAM at +1 and 0. A level counts here however deep it is, and needn't dope the crystal. Further charges may be stable in each. The one level that can be compared is (+1/0): r²SCAN, HSE06 and DD-RSH-CAM put it 33%, 34% and 42% of the way up their gaps, and differ by 9% of the gap. These results aren't independent: the hybrids start from r²SCAN's structures and spins, or from each other's, and try no other charge, and r²SCAN takes HSE06's band edges.", "formation_energy_from_the_elements_in_mid_gap": {"about": "The guest comes from its element at 0 K, and any atom that it replaces returns to its own, so no compound limits their chemical potentials. The Fermi level is in the middle of HSE06's gap, and each method has its own lowest charge there. The elements have r²SCAN's structures and magnetic orders in each method, but for weak moments and moves worth under 0.05 eV, and any change that r²SCAN found in a larger supercell is added in each. Unless it's noted otherwise, the r²SCAN and rev-vdW-DF2 values are VASP's, shifted by our DFT code's difference from it on single points in r²SCAN. The HSE06 value comes from the same code and supercells as its levels, with no dispersion forces. The rev-vdW-DF2 value comes from single points in VASP on r²SCAN's structures and spins, at each charge within 0.5 eV of the lowest in r²SCAN. HSE06's and rev-vdW-DF2's formation energies haven't been checked against measurements. HSE06's value rests on elemental Pd, and a hybrid is poorly suited to a metal with partly filled d bands.", "r²SCAN": {"program": "VASP, shifted towards our DFT code", "charge": 0, "energy_eV": 1.58}, "HSE06": {"program": "our DFT code", "charge": 0, "energy_eV": 1.26, "by_charge_with_fermi_level_at_valence_band_top_eV": {"+1": 0.43, "0": 1.26}}, "rev-vdW-DF2": {"program": "VASP, shifted towards our DFT code", "charge": 0, "energy_eV": 1.62}, "agreement": {"on_the_sign": "they agree", "spread_eV": 0.36, "spread_as_percent_of_the_mean_size": 24}}, "explaining_quantities": {"about": "These are for the first supercell, and the charges that came out stable, except those whose energy is only an estimate. Each functional relaxes from the last one's structure, and stops once it's predicted to gain under 8 meV more (16 in r²SCAN, after its first step), so distances may be a few hundredths of an Å off its own minimum, or still the last one's. One k-point can split bonds that should be equal, by as much as 6% for a soft centre in a narrow gap, and so a splitting of that size doesn't show a real distortion. A guest's move off its site may be false too. Orbitals are Kohn–Sham ones at the supercell's one k-point, which misses the band edges, and count from that functional's own valence-band top with no correction for the cell's charge, so they aren't transition levels. The nearest atoms needn't all be bonded.", "host_band_edges_on_r²SCAN's_structure_with_the_mean_potentials_aligned": {"r²SCAN": {"valence_band_top_eV": 0.0, "conduction_band_bottom_eV": 1.86}, "HSE06": {"valence_band_top_eV": -0.34, "conduction_band_bottom_eV": 2.08}}, "host_static_permittivity_in_r²SCAN_principal_values": [9.5, 9.5, 9.5], "r²SCAN": {"moments_and_shares": "within VASP's atomic spheres", "by_charge": {"+2": {"no_atom_moved_in_this_functional": true, "nearest_atoms_Å": {"Zn": [2.62, 2.63, 2.64, 2.64], "Se": [2.66, 2.66, 2.68, 2.68, 3.13, 3.15]}, "largest_move_of_a_host_atom_Å": 0.33, "the_cell's_moment_μB": 0, "highest_filled_orbital": {"eV": -0.23, "percent_on_the_guest": 7}, "lowest_empty_orbital": {"eV": 0.25, "percent_on_the_guest": 39}}, "+1": {"no_atom_moved_in_this_functional": true, "nearest_atoms_Å": {"Zn": [2.59, 2.59, 2.6, 2.6], "Se": [2.75, 2.75, 2.76, 2.76, 3.03, 3.05]}, "largest_move_of_a_host_atom_Å": 0.21, "the_cell's_moment_μB": 1, "moment_on_the_guest_μB": 0.5, "highest_filled_orbital": {"eV": 0.1, "percent_on_the_guest": 54}, "lowest_empty_orbital": {"eV": 0.71, "percent_on_the_guest": 58}}, "0": {"no_atom_moved_in_this_functional": true, "nearest_atoms_Å": {"Zn": [2.48, 2.5, 2.51], "Se": [2.5, 2.5, 2.51]}, "largest_move_of_a_host_atom_Å": 0.19, "the_cell's_moment_μB": 0, "highest_filled_orbital": {"eV": 0.48, "percent_on_the_guest": 44}, "lowest_empty_orbital": {"eV": 2.88, "percent_on_the_guest": 3}}}}, "HSE06": {"moments_and_shares": "Hirshfeld's and Voronoi's, in our DFT code", "by_charge": {"+1": {"nearest_atoms_Å": {"Zn": [2.62, 2.62, 2.63, 2.63], "Se": [2.74, 2.74, 2.75, 2.75, 3.01, 3.03]}, "largest_move_of_a_host_atom_Å": 0.23, "the_cell's_moment_μB": 1, "moment_on_the_guest_μB": 0.56, "highest_filled_orbital": {"eV": -0.03, "percent_on_the_guest": 13}, "lowest_empty_orbital": {"eV": 1.55, "percent_on_the_guest": 51}}, "0": {"no_atom_moved_in_this_functional": true, "nearest_atoms_Å": {"Zn": [2.48, 2.5, 2.51], "Se": [2.5, 2.5, 2.51]}, "largest_move_of_a_host_atom_Å": 0.19, "the_cell's_moment_μB": 0, "highest_filled_orbital": {"eV": 0.41, "percent_on_the_guest": 28}, "lowest_empty_orbital": {"eV": 3.5, "percent_on_the_guest": 2}}}}, "DD-RSH-CAM": {"moments_and_shares": "Hirshfeld's and Voronoi's, in our DFT code", "by_charge": {"+1": {"nearest_atoms_Å": {"Zn": [2.63, 2.63, 2.64, 2.64], "Se": [2.74, 2.74, 2.75, 2.75, 3.01, 3.03]}, "largest_move_of_a_host_atom_Å": 0.23, "the_cell's_moment_μB": 1, "moment_on_the_guest_μB": 0.65, "highest_filled_orbital": {"eV": -0.1, "percent_on_the_guest": 5}, "lowest_empty_orbital": {"eV": 2.54, "percent_on_the_guest": 57}}, "0": {"nearest_atoms_Å": {"Zn": [2.48, 2.51, 2.52], "Se": [2.49, 2.49, 2.5]}, "largest_move_of_a_host_atom_Å": 0.18, "the_cell's_moment_μB": 0, "highest_filled_orbital": {"eV": 0.39, "percent_on_the_guest": 26}, "lowest_empty_orbital": {"eV": 4.16, "percent_on_the_guest": 2}}}}}, "structure": {"host": {"relaxed_in": "r²SCAN", "relaxed_by": "our DFT code", "cell": {"a": 5.667}, "sites": [["Zn", "4a", 0, 0, 0], ["Se", "4c", 0.25, 0.25, 0.25]], "starting_structure": "a measured one from the Crystallography Open Database"}, "defect_in_r²SCAN": {"supercell_vectors_Å": [[-8.5, 0.0, 8.5], [0.0, 8.5, 8.5], [-8.5, 8.5, 0.0]], "the_16_nearest_atoms_from_the_guest_by_charge_Å": {"+2": [["Zn", -1.39, 1.71, -1.42], ["Zn", 1.4, 1.72, 1.41], ["Zn", -1.41, -1.71, 1.44], ["Zn", 1.42, -1.71, -1.43], ["Se", -2.66, -0.02, 0.03], ["Se", 2.66, -0.02, -0.02], ["Se", 0.02, -0.02, -2.68], ["Se", -0.02, -0.02, 2.68], ["Se", 0.01, -3.13, 0.01], ["Se", 0.0, 3.15, -0.01], ["Zn", 4.14, -1.4, 1.46], ["Zn", -4.14, -1.4, -1.46], ["Zn", 1.46, -1.4, 4.17], ["Zn", -1.46, -1.4, -4.17], ["Zn", -4.17, 1.43, 1.47], ["Zn", 4.18, 1.43, -1.47]], "+1": [["Zn", 1.43, 1.62, 1.44], ["Zn", -1.43, 1.61, -1.44], ["Zn", -1.43, -1.62, 1.44], ["Zn", 1.43, -1.62, -1.44], ["Se", -2.75, -0.02, 0.01], ["Se", 2.75, -0.02, 0.0], ["Se", 0.01, -0.02, -2.76], ["Se", 0.0, -0.02, 2.76], ["Se", 0.0, 3.03, 0.0], ["Se", 0.0, -3.05, 0.0], ["Zn", 4.19, -1.42, 1.44], ["Zn", -4.2, 1.4, 1.45], ["Zn", -4.19, -1.42, -1.44], ["Zn", 4.2, 1.41, -1.44], ["Zn", 1.44, -1.42, 4.2], ["Zn", -1.44, 1.41, 4.21]], "0": [["Zn", -0.66, -2.3, 0.64], ["Zn", 2.32, 0.68, 0.63], ["Se", 0.89, -0.84, 2.18], ["Se", -2.18, -0.83, -0.9], ["Zn", -0.64, 0.68, -2.33], ["Se", 0.86, 2.19, -0.88], ["Se", -1.98, 2.0, 1.98], ["Zn", -0.59, 0.61, 3.45], ["Zn", -3.46, 0.61, 0.58], ["Zn", -0.6, 3.48, 0.59], ["Zn", 2.17, -2.15, -2.18], ["Se", 0.8, -3.65, -0.8], ["Se", 3.66, -0.78, -0.81], ["Se", 0.8, -0.78, -3.67], ["Se", -2.06, -3.64, 2.05], ["Se", 3.66, 2.08, 2.06]]}}}, "notes": {"on all the methods": ["Charges from +4 to 0 were calculated, in a supercell of 54 atoms whose images lie 12.0 Å apart. There, at one mean-value k-point, away from Γ, VASP relaxed 112 defect structures with PBEsol, and then, with r²SCAN, the best at each charge that the defect held. A relaxation stops, often at its first step in the second functional, once it is predicted to gain under 4 meV more in the first or 8 meV in the second (16 after its first step), and that gain is counted. One that runs out of steps may have up to 50 meV left. The size correction (after Kumagai and Oba) uses a static permittivity of 9.5. Of the structures in PBEsol, 84 began from random places, at charges of +3, +2, +1 and 0, and four of these came to no usable end. An earlier best structure at each such charge was also relaxed further in PBEsol, towards a tolerance of 0.2 meV. Where PBEsol left other forms near the best there, the lowest few were relaxed in r²SCAN too. Last, four in PBEsol began from the best structure of a nearby charge. That stage found no clearly lower state that is counted. Since the first supercell's size can decide between close structures, two more of them, at a charge of 0, were relaxed in r²SCAN in a larger one too. No clearly lower state came of that.", "Only its likeliest places and some random ones were calculated, so a lower one may have been missed.", "A guest that takes a host atom's site, and leaves that atom between the others, can count as this defect too, but the search often misses such forms. The values aren't compared with those of the two as separate defects, which may cost less.", "Only the nearest neighbours are listed, so longer bonds may be left out.", "Every value leaves out spin–orbit coupling, which in r²SCAN narrows the host's gap by 0.12 eV (7%).", "The host was relaxed with its symmetry kept. On a coarser k-mesh that both codes took, VASP's gap with the supercell's PAW files differs from our DFT code's in HSE06 by −0.020 eV (−0.8%), and in DD-RSH-CAM by −0.033 eV (−1.1%).", "DD-RSH-CAM's share of exact exchange comes from the electronic permittivity in r²SCAN, and wasn't made self-consistent. Fitted to the screening in the random-phase approximation on r²SCAN's bands, its inverse range is 1.23 Å⁻¹.", "The search can still miss a lower structure. In 91 settled defects of a random sample, twelve further random starting structures at each charge that they held lowered the least energy at some Fermi level by over 0.1 eV in 11, in r²SCAN's first supercell. The median of those falls was 0.4 eV (17% of the gap), and the largest 1.9 eV. Counting unstable charges too, 27 of 424 states fell by over 0.1 eV. This record's search had one more round than was tested there, and how often that still misses a structure wasn't measured.", "To scale any error here, 0.1 eV is 4.1% of this crystal's gap in HSE06. The tests and other runs of ours that the methods' notes cite mostly used earlier builds of the programs."], "on r²SCAN": ["Aligned by the mean electrostatic potential, HSE06's valence-band top lies 0.34 eV below r²SCAN's, and its conduction-band bottom 0.22 eV above r²SCAN's, whose gap is 1.86 eV with the supercell's settings. Unless it is said below, a deep level stays put while those edges move, so its depth changes by that edge's shift.", "With r²SCAN, VASP also relaxed the states that are stable or nearly so in a larger supercell, of 128 atoms whose images lie 16.0 Å apart, and corrected them likewise. That changed their energies by +0.03 eV at +2, 0.00 eV at +1 and +0.01 eV at 0. The results include those changes, while the structures and the relaxation that follows a capture are the first cell's. Any other charge takes the change of the nearest one that was repeated. Counting from the valence-band top, the first cell alone gave (+2/+1) at 0.03 eV; (+1/0) at 0.79 eV.", "At a charge of +2, it has 4 Zn at 2.63 Å and 6 Se at 2.66 to 3.15 Å. At a charge of +1, with one unpaired electron and 58% of the atoms' spin on one Pd, it has 4 Zn at 2.60 Å and 6 Se at 2.75 to 3.05 Å. At a charge of 0, it has 3 Zn at 2.48 to 2.51 Å and 3 Se at 2.51 Å.", "From its element at 0 K, whatever else that would form, it costs 0.17 eV less.", "At a charge of +1 the defect can capture an electron from the conduction-band bottom, which frees 1.62 eV. The atoms then move, by 15.7 amu^½ Å in mass-weighted distance, and give 0.45 eV to phonons, so the emission peaks at 1.17 eV. Of that relaxation, 0.09 eV is the correction for the cell's size, mostly for the ions' polarisation beyond it. The motion and its forces are only those within the cell. Any error in HSE06's gap passes into these energies. So this capture's relaxation probably includes a step from one well to another, which one pair of parabolas doesn't describe, and no phonon energy, Huang–Rhys factor, barrier or width is given. This isn't the light of a transition within Pd's own d or f shells, which wasn't calculated. In our tests of an earlier version of this method in GaN, emission peaks were 0.15 to 0.9 eV too low, or 4 to 26% of its gap.", "Where Pd has a partly filled d or f shell, its levels are less sure, since r²SCAN misplaces such a shell. No run was made at a negative charge, since the search stops where PBEsol shows no level of the defect's own for more electrons, so such a state isn't ruled out. That near the valence-band top, and at so high a charge, (+2/+1) may not lie in the gap at all, given the error of the correction for the cell's size.", "These numbers aren't settled, and are only for information. With the Fermi level at the valence-band top, the formation energy came out at 1.74 eV at a charge of +3.", "The level (+2/+1) lies inside r²SCAN's own valence band, and would leave the gap if it moved with that edge to HSE06's. HSE06 often makes so wide a gap too narrow, by a few tenths of an eV or, in the widest, by over 2 eV, so levels may lie further from one edge or both than is given, and one just inside the true gap may be missed. The edges' error also passes into the formation energies of charged states, and of those with a shallow or localised carrier.", "The chemical potentials rest on energies at 0 K in r²SCAN, by our DFT code, of the elements, the host and any competing phases, each relaxed within its symmetry and searched for lower magnetic states in small cells. Those phases were picked from lists of known and predicted crystals by earlier calculations and learned potentials' estimates, so one may have been missed. Unmeasured cells that seem to be only the host with a little of the guest weren't counted."], "on HSE06": ["Our DFT code then relaxed the perfect cell and four of the defect's structures in HSE06, on the same lattice. The perfect cell's atoms hardly moved. The valence-band top is the perfect cell's highest level, moved by HSE06's step from its k-point to the true top, and the gap of 2.4 eV is HSE06's by our DFT code.", "At each structure's end our DFT code searched for a lower electronic state, with the net spin free. The atoms were held in that search, so it can miss a state that is lower only once they have moved. For the states that count it found none more than 0.03 eV lower.", "With r²SCAN, VASP also relaxed the states that are stable or nearly so in a larger supercell, of 128 atoms whose images lie 16.0 Å apart, and corrected them likewise. That changed their energies by +0.03 eV at +2, 0.00 eV at +1 and +0.01 eV at 0. HSE06 wasn't run in that cell, and its energies at those charges are given the same changes. Any other charge takes the change of the nearest one that was repeated.", "As the Fermi level rises through the gap, the defect's charge goes from +1 to 0. (+1/0) lies 0.83 eV above the valence-band top and 1.59 eV below the conduction-band bottom. No negative state was found to be stable in the gap.", "Counting from the valence-band top, the study from r²SCAN's energies, in the same gap, has (+2/+1) at 0.00 eV; (+1/0) at 0.80 eV.", "At a charge of +1, with one unpaired electron and 55% of the atoms' spin on one Pd, it has 4 Zn at 2.63 Å and 6 Se at 2.74 to 3.03 Å. At a charge of 0, it has 3 Zn at 2.48 to 2.51 Å and 3 Se at 2.51 Å.", "In HSE06 some of the charge is in a band at a charge of +3, so that state is left out.", "The defect's own relaxation in HSE06 gained 0.05 eV at +2, 0.01 eV at +1 and 0.00 eV at 0.", "At a charge of +1 the defect can capture an electron from the conduction-band bottom, which frees 1.59 eV. The atoms then move, by 15.7 amu^½ Å in mass-weighted distance, and give 0.49 eV to phonons, so the emission peaks at 1.10 eV. Of that relaxation, 0.10 eV is the correction for the cell's size, mostly for the ions' polarisation beyond it. The motion and its forces are only those within the cell. Any error in HSE06's gap passes into these energies. So this capture's relaxation probably includes a step from one well to another, which one pair of parabolas doesn't describe, and no phonon energy, Huang–Rhys factor, barrier or width is given. This isn't the light of a transition within Pd's own d or f shells, which wasn't calculated. This hybrid's light, as it's calculated here, wasn't checked against measurement.", "Where Pd has a partly filled d or f shell, its levels are less sure, since its starting structures and spins come from semilocal functionals, and a hybrid too can misplace such a shell. No run was made at a negative charge, since the search stops where PBEsol shows no level of the defect's own for more electrons, so such a state isn't ruled out.", "HSE06 often makes so wide a gap too narrow, by a few tenths of an eV or, in the widest, by over 2 eV, so levels may lie further from one edge or both than is given, and one just inside the true gap may be missed."], "on DD-RSH-CAM": ["Our DFT code then relaxed the perfect cell and four of the defect's structures in DD-RSH-CAM, on the same lattice. The perfect cell's atoms hardly moved. The valence-band top is the perfect cell's highest level, moved by DD-RSH-CAM's step from its k-point to the true top, and the gap of 3.1 eV is DD-RSH-CAM's by our DFT code. DD-RSH-CAM's share of exact exchange falls from 100% at short range to 16% at long range, which is the inverse of the crystal's electronic permittivity, and is half way between at 0.4 Å.", "At each structure's end our DFT code searched for a lower electronic state, with the net spin free. The atoms were held in that search, so it can miss a state that is lower only once they have moved. For the states that count it found none more than 0.03 eV lower.", "With r²SCAN, VASP also relaxed the states that are stable or nearly so in a larger supercell, of 128 atoms whose images lie 16.0 Å apart, and corrected them likewise. That changed their energies by +0.03 eV at +2, 0.00 eV at +1 and +0.01 eV at 0. DD-RSH-CAM wasn't run in that cell, and its energies at those charges are given the same changes. Any other charge takes the change of the nearest one that was repeated.", "As the Fermi level rises through the gap, the defect's charge goes from +1 to 0. (+1/0) lies 1.30 eV above the valence-band top and 1.78 eV below the conduction-band bottom. No negative state was found to be stable in the gap.", "Counting from the valence-band top, the study from r²SCAN's energies, in HSE06's gap of 2.4 eV, has (+2/+1) at 0.00 eV; (+1/0) at 0.80 eV. That puts (+2/+1) 2.42 eV and (+1/0) 1.62 eV below HSE06's conduction-band bottom.", "At a charge of +1, with one unpaired electron and 63% of the atoms' spin on one Pd, it has 4 Zn at 2.63 Å and 6 Se at 2.74 to 3.03 Å. At a charge of 0, it has 3 Zn at 2.48 to 2.52 Å and 3 Se at 2.50 Å.", "In DD-RSH-CAM some of the charge is in a band at a charge of +3, so that state is left out.", "The defect's own relaxation in DD-RSH-CAM gained 0.10 eV at +2, 0.03 eV at +1 and 0.01 eV at 0.", "At a charge of +1 the defect can capture an electron from the conduction-band bottom, which frees 1.78 eV. The atoms then move, by 15.9 amu^½ Å in mass-weighted distance, and give 0.45 eV to phonons, so the emission peaks at 1.33 eV. Of that relaxation, 0.10 eV is the correction for the cell's size, mostly for the ions' polarisation beyond it. The motion and its forces are only those within the cell. Any error in DD-RSH-CAM's gap passes into these energies. So this capture's relaxation probably includes a step from one well to another, which one pair of parabolas doesn't describe, and no phonon energy, Huang–Rhys factor, barrier or width is given. This isn't the light of a transition within Pd's own d or f shells, which wasn't calculated. This hybrid's light, as it's calculated here, wasn't checked against measurement.", "Where Pd has a partly filled d or f shell, its levels are less sure, since its starting structures and spins come from semilocal functionals, and a hybrid too can misplace such a shell. No run was made at a negative charge, since the search stops where PBEsol shows no level of the defect's own for more electrons, so such a state isn't ruled out."]}, "run_times": ["HSE06 single point, with a search for lower states, in our DFT code (54 atoms): 14 s on one H200.", "HSE06 relaxation, with a search for lower states, in our DFT code (54 atoms): 19 s on one H200.", "HSE06 band edges of the host in our DFT code (2 atoms): 6 s on 16 vCPUs (AMD EPYC).", "HSE06 relaxation, with a search for lower states, in our DFT code, 4 runs (55 atoms): 460 to 1,629 s each on 8 vCPUs (Intel Xeon).", "DD-RSH-CAM single point, with a search for lower states, in our DFT code (54 atoms): 23 s on one H100.", "DD-RSH-CAM relaxation, with a search for lower states, in our DFT code (54 atoms): 20 s on one H100.", "DD-RSH-CAM band edges of the host in our DFT code (2 atoms): 9 s on 16 vCPUs (AMD EPYC).", "DD-RSH-CAM relaxation, with a search for lower states, in our DFT code, 4 runs (55 atoms): 655 to 1,607 s each on 8 vCPUs (Intel Xeon).", "HSE06 single point, with a search for lower states, in our DFT code (55 atoms): 370 s on 8 vCPUs (Intel Xeon).", "DD-RSH-CAM single point, with a search for lower states, in our DFT code (55 atoms): 479 s on 8 vCPUs (Intel Xeon).", "HSE06 single point of a reference in our DFT code (1 atoms): 12 s on 8 vCPUs (AMD EPYC).", "r²SCAN single point, with a search for lower states, in our DFT code, 4 runs (54 to 55 atoms): 35 to 147 s each on 8 vCPUs (AMD EPYC, Intel Xeon).", "r²SCAN single point of a reference in our DFT code (1 atoms): 8 s on 8 vCPUs (Intel Xeon).", "G₀W₀ of the host in our DFT code (2 atoms): 6 s on 16 vCPUs (AMD EPYC).", "G₀W₀ of a doped supercell in our DFT code, 2 runs (55 atoms): 156 to 163 s each on 16 vCPUs (Intel Xeon)."]}